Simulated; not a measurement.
{"title": "A matched pair for the selective deposition of HfO₂: HfCp(NMe₂)₃, with IMe as the inhibitor, on Cu(111) and on HfO₂", "precursor": "HfCp(NMe₂)₃ [(cyclopentadienyl)tris(dimethylamido)hafnium]", "inhibitor": "IMe [1,3-dimethylimidazol-2-ylidene]", "co-reactant": "H₂O [water]", "series": ["Selective deposition: HfCp(NMe₂)₃ [(cyclopentadienyl)tris(dimethylamido)hafnium], after each inhibitor, on two surfaces. The first is bare Cu(111), and the second is amorphous HfO₂ with 6.7 OH per nm²"], "method": "Plane-wave PAW DFT, on periodic slabs. Learned potentials quenched any glass and proposed the poses and paths, and r²SCAN+rVV10 refined the lowest, so it gives the structures, bond lengths and charges. The other functionals' energies are single points on those structures, with hybrids only where the slab has a gap. A lower pose or path may exist, and only a few sorts of first reaction were searched. On a layer those were up to three sorts at what is left of the surface, and one attack on the inhibitor.", "known_errors": "Such calculations failed our test of whether they predict a measured selectivity. A kinetic rule, which we fixed beforehand, turned their energies into a call of growth on one surface, on the other, or with no selectivity. It was right for 22 of 50 published cases (44%), where always saying “no selectivity” is right for 25. Of the 25 selective cases it got 6 and had 3 backwards, and it called 9 of the other 25 selective. Where all the functionals agreed it was right for 19 of 38. On 24 further cases it got 11, as does that same guess. This tests the slabs, the energies and that rule together, and says nothing of any one energy's accuracy. The simpler comparisons of rates that are given here weren't tested themselves, and neither they nor the methods' agreement should be read as a forecast of whether or where a film grows. Each surface is one small, ideal patch, which is taken to stay as it is. A rate is that of the most reactive site that was found, however scarce, so a face with few such sites can seem as reactive as one with many. Steps, grain boundaries, dirt, later reactions, the precursor's decomposition in the gas and the growth of nuclei are left out, so a ratio of first steps' rates isn't a film's selectivity. This method's transition states missed our check against measurements: r²SCAN+rVV10 put 18 of 19, mostly of small molecules on silicon and metals, lower against the gas than experiments do, and was off by 0.38 eV on average (76% of their mean size, or 3.7 decades in a rate at 250 °C), and rev-vdW-DF2 by 0.30 eV (59%). A second check judged r²SCAN+rVV10's mean errors by pass marks that we fixed beforehand. Its measurements are mostly of small molecules, and its desorptions mostly of weakly bound ones, near 200 K. The 55 free-energy barriers to desorption from metals were 22% off, mostly too high, which passes, but is no better than guessing one value for all (rev-vdW-DF2 was 30% off, mostly too low, and misses). Without Au and Ag r²SCAN+rVV10's error is 32%, which would miss. The 31 on bare oxides and graphite were 18% off, which passes (rev-vdW-DF2 was 29% off, and misses). The 20 prefactors of desorption were 1.5 decades off, mostly too high, which only just passes, but is no better than guessing one value for all. The 16 free-energy barriers to a first reaction on metals were 26% off, mostly too low, which misses (rev-vdW-DF2 was 26% off, mostly too low, and misses). The 14 free-energy barriers to a layer's decomposition on metals were 51% off, mostly too high, which misses, and is no better than guessing one value for all (rev-vdW-DF2 was 50% off, and misses). The worst was four times too high, in a perfect layer that left its fragments no free site, and 3 more layers gave no value. The 10 chances that a precursor reacts at a collision were 4.2 decades off, too high in 8, which misses, and is no better than guessing one value for all (rev-vdW-DF2 was 4.0 decades off, too high in 8, and misses). About half of those references are our estimates from the dose that saturates a face, whereas the calculation is for its best site. The 12 chances that H₂ or CH₄ reacts at a collision with a metal were 1.6 decades off, too high in 12, which passes (rev-vdW-DF2 was 1.0 decades off, too high in 10, and passes). The 43 full layers' densities were 27% off, which misses. On metals the outcome was right for 42 of 43 molecules that react on heating, and 18 of 27 that leave whole, which misses. Another 5 of its slowest cases hadn't ended. No rate was checked for a precursor of Mo, Ru or Hf, on a native oxide, or for any precursor on a layer.", "definitions": "Energies are electronic ones, in eV, with no zero-point term. A binding energy, a top and a reaction energy count from the surface and the molecule apart, and are negative where they lie lower. A reaction's top is its highest saddle, or what stands in for one, and its products may lie higher still. Its barrier is that top above the whole molecule's bound state, as it's given. No barrier was searched between that state and the gas or a path's start, so the desorption barrier is taken as the binding's size. A reaction's values are those of the site where its path was followed, and its product may lie lower at another. A table of the fastest reaction's rates takes each method's own fastest at each temperature. But on a layer each reaction's way in from the gas was followed too, and gives the top where it's the harder step. A layer's loss counts from the intact layer, with any co-reactant apart. It's that of one of the better-held molecules, so a weaker one may go sooner, and the last ones later. A method that has no value for it is given r²SCAN+rVV10's in the fates. Those and the uptakes are a freshly dosed layer's, before any co-reactant. A star marks what is bound to the surface, and ·H a molecule or ligand that has taken up a hydrogen.", "rates": {"about": "Rates are by transition-state theory, from each named method's energies on r²SCAN+rVV10's structures, with a value for each temperature. The spread is the range of the methods' logarithms. rev-vdW-DF2 and optB88-vdW are close kin, so their agreement shows little. Gases are ideal, with their translation, rigid rotation, symmetry number and spin. Calculated vibrations are r²SCAN+rVV10's harmonic ones, of the whole molecule and of the surface's light atoms that it engages. A small imaginary one counts as real, and any under 50 cm⁻¹ is raised to that. Estimated vibrations come from a rule of ours, which turns a gas's rigid motions into soft vibrations and is fitted to calculated ones, so their prefactors are only typical ones. On 919 calculated states, most of them outside that fit, it misses the free energy's thermal part by 12% on average (about 13-fold in a rate at 280 °C), and by far more with bulky ligands, so it's shifted to match a like calculated state where there is one. For a bulky precursor that is bonded or reacting on an insulator's layer, that shift instead comes from fits of ours to how tightly its structure is held, made on about 4,000 calculated states. With each face left out in turn, they miss those states' thermal part by 5% on average (about threefold in a rate at 250 °C). They're less sure in the most crowded states, and at a top that is no saddle. On a conductor's layer the same fits are used, and are less sure, since they were made on insulators. They're corrected there by half of their mean miss on the clean face, for that precursor or else for others. Every site is taken to cover 0.2 nm², to match the calculated one, to ignore its neighbours and to trap each molecule that strikes it while it's empty. Desorption follows from that by detailed balance. “At once” marks a constant over kT/h, about 10¹³ s⁻¹, where this theory fails and no spread is given. A reaction's rate is how fast an unreacted site is converted for good, if that were its only reaction. A product can fall back until its by-product leaves, or until a further step uses it up, which is assumed to take a second. Only the time that a site spends unreacted is counted, unless a reaction's note says otherwise, so a rate can exceed that step's. A reaction with no barrier, whose product lies below the bound molecule, is taken straight from the gas, with no wait as that molecule, so its rate is an upper limit. A layer's group that leaves as a molecule counts as lost only once it's in the gas. An H atom that splits off an arriving molecule on a metal is assumed not to return. The rate includes the wait for a molecule, so it can't exceed the collisions, and methods that all reach that limit may still differ on the barrier. Tunnelling, other conformers and a weakly bound molecule's free gliding are left out, so the spread isn't the whole error. These are single steps on an ideal face, and not rates of growth.", "celsius": [150, 250, 350], "pressures_Pa": {"precursor": 10, "inhibitor": 100, "co-reactant": 100}}, "surfaces": {"Cu(111)": {"is": "bare Cu(111)", "work_function_eV": {"r²SCAN+rVV10": 4.93}}, "HfO₂": {"is": "amorphous HfO₂ with 6.7 OH per nm²", "note": "This is one patch of 1.2 nm² of one glass, whose sites differ from each other and from other patches'.", "slab's_band_edges_from_the_vacuum_eV": {"r²SCAN+rVV10": {"highest_filled": -5.69, "lowest_empty": -1.4}, "HSE06-D3(BJ)": {"highest_filled": -6.39, "lowest_empty": -1.07}}}}, "precursor_on_the_clean_surfaces": {"Cu(111)": {"cell": "0.88 nm², 64 atoms before the gas, 4×4 k-points and 510 eV", "doubts": ["Some of these results are doubtful; see the notes after them."], "whole_molecule": {"held_by": "3 bonds between its N and the face's Cu and 3 bonds between its Hf and the face's Cu", "shortest_distances_Å": {"its N to the face's Cu": 2.24, "its Hf to the face's Cu": 3.09}, "its_most_stretched_bond": "Hf–N, by 4%", "bader_charge_of_the_bound_molecule_e": 0.0, "binding_energy_eV": {"r²SCAN+rVV10": -1.37, "rev-vdW-DF2": -0.8, "optB88-vdW": -1.01, "spread": "0.57 eV (42%)"}, "vibrations": "calculated", "desorption": {"log10_prefactor_per_second_at_250_C": 21.4, "log10_rate_constant_per_second": {"r²SCAN+rVV10": [5.9, 8.9, 10.8], "rev-vdW-DF2": [12.6, "at once", "at once"], "optB88-vdW": [10.1, 12.3, "at once"], "spread": [6.7, null, null]}}}, "fastest_reaction_by_r²SCAN+rVV10_at_250_C": {"equation": "HfCp(NMe₂)₃ → C₁₁H₂₂HfN₃* + H*, by C–H scission", "doubts": ["Some of these results are doubtful; see the notes after them."], "sort": "scission of one of its C–H bonds", "lengths_at_its_top_Å": {"C–H, parting": 1.83}, "bader_charge_of_the_gas's_atoms_at_its_end_e": 0.03, "reaction_energy_eV": {"r²SCAN+rVV10": -0.87, "rev-vdW-DF2": -0.5, "optB88-vdW": -0.7, "spread": "0.37 eV (43%)"}, "vibrations": "calculated", "log10_prefactor_per_second_at_250_C": 15.0, "notes_on_the_results": {"doubts": ["By r²SCAN+rVV10 at 250 °C its H could return within a second, so its rate holds only if that H is carried off."]}}, "other_reactions": [{"equation": "HfCp(NMe₂)₃ → Hf(C₅H₅)(NMe₂)₂* + NMe₂*", "doubts": ["Some of these results are doubtful; see the notes after them."], "r²SCAN+rVV10": {"reaction_energy_eV": -1.3}, "notes_on_the_results": {"doubts": ["At 250 °C its product mostly falls back.", "On its path the molecule comes near its periodic image, so the values include that contact."]}}, {"equation": "HfCp(NMe₂)₃ → Hf(NMe₂)₃* + C₅H₅*", "doubts": ["Some of these results are doubtful; see the notes after them."], "r²SCAN+rVV10": {"reaction_energy_eV": -1.75}, "notes_on_the_results": {"doubts": ["Another proposed path, which might be lower, came to nothing in DFT.", "On its path the molecule comes near its periodic image, so the values include that contact.", "Its reaction energy is that of a lower form of the product, to which no way was calculated."]}}], "notes_on_the_results": {"doubts": ["The bound molecule comes within 2.3 Å of its periodic image, so its energy includes that contact."]}}, "HfO₂": {"cell": "1.19 nm², 105 atoms before the gas, 1×1 k-points and 540 eV", "doubts": ["Some of these results are doubtful; see the notes after them."], "whole_molecule": {"held_by": "1 bond between its Hf and the face's O, 1 bond between its N and the face's Hf and 1 hydrogen bond between its N and the face's H", "shortest_distances_Å": {"its Hf to the face's O": 2.12, "its N to the face's Hf": 2.43, "its N to the face's H": 1.7}, "its_most_stretched_bond": "Hf–N, by 14%", "bader_charge_of_the_bound_molecule_e": 0.07, "binding_energy_eV": {"r²SCAN+rVV10": -1.75, "rev-vdW-DF2": -1.42, "optB88-vdW": -1.76, "HSE06-D3(BJ)": -1.78, "ωB97M-V": -1.88, "spread": "0.46 eV (26%)"}, "vibrations": "calculated"}, "fastest_reaction_by_r²SCAN+rVV10_at_250_C": {"equation": "O–H* + HfCp(NMe₂)₃ → O–Hf(C₅H₅)(NMe₂)₂* + HNMe₂", "doubts": ["Some of these results are doubtful; see the notes after them."], "sort": "exchange of its NMe₂ with the face's O–H", "lengths_at_its_top_Å": {"O–H, parting": 1.12, "H–N, forming": 1.45, "Hf–O, forming": 2.11}, "reaction_energy_with_the_by_product_in_the_gas_eV": {"r²SCAN+rVV10": -1.68, "rev-vdW-DF2": -1.4, "optB88-vdW": -1.63, "HSE06-D3(BJ)": -1.87, "ωB97M-V": -1.83, "spread": "0.47 eV (28%)"}, "the_same_with_the_product_settled_to_a_lower_form_which_the_rates_do_not_use_eV": {"r²SCAN+rVV10": -1.89, "rev-vdW-DF2": -1.62, "optB88-vdW": -1.85, "HSE06-D3(BJ)": -2.09, "ωB97M-V": -2.02, "spread": "0.47 eV (25%)"}, "desorption_barrier_of_the_by_product_eV": {"r²SCAN+rVV10": 0.79, "rev-vdW-DF2": 0.63, "optB88-vdW": 0.79, "HSE06-D3(BJ)": 0.6, "ωB97M-V": 0.87, "spread": "0.27 eV (34%)"}, "vibrations": "calculated", "log10_prefactor_per_second_at_250_C": 12.5, "notes_on_the_results": {"doubts": ["Another proposed path, which might be lower, came to nothing in DFT."]}}, "other_reactions": [{"equation": "HfCp(NMe₂)₃ → Hf(C₅H₅)(NMe₂)₂* + NMe₂*", "doubts": ["Some of these results are doubtful; see the notes after them."], "r²SCAN+rVV10": {"reaction_energy_eV": -1.46}, "notes_on_the_results": {"doubts": ["No barrier was found.", "At 250 °C its product mostly falls back.", "Its path starts from a shallow minimum 1.08 eV above the bound molecule in r²SCAN+rVV10, so a molecule that has settled needs at least that much.", "On its path the molecule comes near its periodic image, so the values include that contact.", "Its reaction energy is that of a lower form of the product, to which no way was calculated."]}}, {"equation": "O–H* + HfCp(NMe₂)₃ → O–Hf(NMe₂)₃* + CpH", "doubts": ["Some of these results are doubtful; see the notes after them."], "r²SCAN+rVV10": {"reaction_energy_with_the_by_product_in_the_gas_eV": -0.36, "the_same_with_the_product_settled_to_a_lower_form_which_the_rates_do_not_use_eV": -1.19}, "notes_on_the_results": {"doubts": ["On its path the molecule comes near its periodic image, so the values include that contact."]}}], "notes_on_the_results": {"doubts": ["The face has rearranged under the bound molecule, in that 1 of its Hf–O bonds parted. The binding includes that, and no barrier to it was searched for."]}}}, "inhibitor_on_the_clean_surfaces": {"Cu(111)": {"cell": "0.88 nm², 64 atoms before the gas, 4×4 k-points and 510 eV", "whole_molecule": {"held_by": "1 bond between its C and the face's Cu", "shortest_distances_Å": {"its C to the face's Cu": 1.98}, "bader_charge_of_the_bound_molecule_e": 0.11, "binding_energy_eV": {"r²SCAN+rVV10": -1.77, "rev-vdW-DF2": -1.48, "optB88-vdW": -1.54, "spread": "0.29 eV (16%)"}, "vibrations": "calculated", "desorption": {"log10_prefactor_per_second_at_250_C": 17.2, "log10_rate_constant_per_second": {"r²SCAN+rVV10": [-2.7, 1.2, 3.7], "rev-vdW-DF2": [0.8, 3.9, 6.1], "optB88-vdW": [0.0, 3.3, 5.5], "spread": [3.5, 2.7, 2.4]}}}, "fastest_reaction_by_r²SCAN+rVV10_at_250_C": {"equation": "IMe → C₅H₇N₂* + H*, by C–H scission", "doubts": ["Some of these results are doubtful; see the notes after them."], "sort": "scission of one of its C–H bonds", "lengths_at_its_top_Å": {"C–H, parting": 1.64}, "bader_charge_of_the_gas's_atoms_at_its_end_e": -0.54, "reaction_energy_eV": {"r²SCAN+rVV10": -1.54, "rev-vdW-DF2": -1.08, "optB88-vdW": -1.08, "spread": "0.46 eV (30%)"}, "vibrations": "calculated", "log10_prefactor_per_second_at_250_C": 12.3, "notes_on_the_results": {"doubts": ["By r²SCAN+rVV10 at 250 °C its H could return within a second, so its rate holds only if that H is carried off."]}}}, "HfO₂": {"cell": "1.19 nm², 105 atoms before the gas, 1×1 k-points and 540 eV", "whole_molecule": {"held_by": "1 bond between its C and the face's Hf", "shortest_distances_Å": {"its C to the face's Hf": 2.48}, "bader_charge_of_the_bound_molecule_e": 0.09, "binding_energy_eV": {"r²SCAN+rVV10": -1.7, "rev-vdW-DF2": -1.5, "optB88-vdW": -1.74, "HSE06-D3(BJ)": -1.81, "ωB97M-V": -1.78, "spread": "0.31 eV (18%)"}, "vibrations": "calculated", "desorption": {"log10_prefactor_per_second_at_250_C": 17.8, "log10_rate_constant_per_second": {"r²SCAN+rVV10": [-0.9, 2.7, 5.1], "rev-vdW-DF2": [1.5, 4.6, 6.7], "optB88-vdW": [-1.3, 2.4, 4.8], "HSE06-D3(BJ)": [-2.2, 1.6, 4.2], "ωB97M-V": [-1.9, 1.9, 4.5], "spread": [3.7, 3.0, 2.5]}}}, "fastest_reaction_by_r²SCAN+rVV10_at_250_C": {"equation": "O–H* + IMe → O* and (IMe·H)* (one of its paths)", "doubts": ["Some of these results are doubtful; see the notes after them."], "sort": "protonation of its carbene by the face's O–H", "lengths_at_its_top_Å": {"O–H, parting": 1.13, "H–C, forming": 1.52}, "bader_charge_of_the_gas's_atoms_at_its_end_e": 0.69, "reaction_energy_eV": {"r²SCAN+rVV10": -1.86, "rev-vdW-DF2": -1.78, "optB88-vdW": -2.04, "HSE06-D3(BJ)": -1.9, "ωB97M-V": -1.8, "spread": "0.26 eV (14%)"}, "vibrations": "calculated", "log10_prefactor_per_second_at_250_C": 13.1, "notes_on_the_results": {"doubts": ["By r²SCAN+rVV10 at 250 °C its product mostly falls back, so its rate rests on the assumed further step, and would be higher if that is quicker."]}}, "other_reactions": [{"equation": "O–H* + IMe → O* and (IMe·H)* (one of its paths)", "doubts": ["Some of these results are doubtful; see the notes after them."], "r²SCAN+rVV10": {"reaction_energy_eV": -1.51}, "notes_on_the_results": {"doubts": ["No barrier was found.", "At 250 °C its product mostly falls back.", "Its reaction energy is that of a lower form of the product, to which no way was calculated."]}}]}}, "inhibitor_layers": {"Cu(111)": {"form": "a layer of C₅H₇N₂ from IMe, held by C–Cu bonds (IMe → C₅H₇N₂* + ½ H₂)", "molecules_in_the_cell": 5, "molecules_per_nm2": 3.4, "height_Å": 5.3, "bonds_to_the_face": {"C–Cu": {"for_each_molecule": 2.0, "mean_Å": 1.99}}, "share_of_the_face_hidden_from_above": 0.92, "widest_opening_from_above_Å": 1.2, "widest_opening_with_one_missing_Å": 2.2, "energy_of_adding_the_first_eV": {"r²SCAN+rVV10": -1.26, "rev-vdW-DF2": -0.97, "optB88-vdW": -1.02, "spread": "0.29 eV (23%)"}, "loss_by_H₂O": {"equation": "C₅H₇N₂* + H₂O → IMe + OH*", "doubts": ["Some of these results are doubtful; see the notes after them."], "reaction_energy_with_the_by_product_in_the_gas_eV": {"r²SCAN+rVV10": 0.61, "rev-vdW-DF2": 0.49, "optB88-vdW": 0.54, "spread": "0.12 eV (20%)"}, "vibrations": "calculated", "log10_rate_per_molecule_per_second": {"r²SCAN+rVV10": [-1.8, -1.2, -0.7], "rev-vdW-DF2": [-3.7, -2.7, -2.0], "optB88-vdW": [-3.1, -2.2, -1.6], "spread": [1.9, 1.5, 1.3]}, "notes_on_the_results": {"doubts": ["The layer is crowded, in that its weakest molecule gains 0.6 eV less than a lone one in r²SCAN+rVV10. Any one molecule's loss can relieve that, so a fast loss may only thin the layer."]}}}, "HfO₂": {"form": "a layer of C₅H₉N₂ from IMe, in place of some of the face's H (IMe + H* → C₅H₉N₂*)", "doubts": ["Some of these results are doubtful; see the notes after them."], "molecules_in_the_cell": 1, "molecules_per_nm2": 0.8, "height_Å": 2.0, "share_of_the_face_hidden_from_above": 0.33, "widest_opening_from_above_Å": 7.9, "face's_protons_left_in_the_cell": {"O–H": 7}, "energy_of_adding_the_first_eV": {"r²SCAN+rVV10": -1.89, "rev-vdW-DF2": -1.8, "optB88-vdW": -2.07, "HSE06-D3(BJ)": -1.92, "ωB97M-V": -1.84, "spread": "0.27 eV (14%)"}, "notes_on_the_results": {"doubts": ["The layer that we call full hides 33% of the face, not counting the face's own groups, and has an opening 7.9 Å wide. One more molecule can be added, and only our criterion on its energy stops the layer there."]}}}, "precursor_on_a_full_layer": {"Cu(111)": {"cell": "1.48 nm², with 178 atoms in the slab and its layer, 2×2 k-points and a cutoff of 510 eV", "not_searched": ["No attack on the inhibitor was searched, since none of the usual sorts suits it and this precursor.", "The clean face's reaction HfCp(NMe₂)₃ → Hf(NMe₂)₃* + C₅H₅* wasn't searched here."], "whole_molecule": {"held_by": "no bond or hydrogen bond, going by distances", "shortest_distances_Å": {"its H to an inhibitor's H": 2.18}, "height_of_its_Hf_above_the_undisturbed_layer's_highest_heavy_atom_Å": 3.1, "bader_charge_of_the_bound_molecule_e": -0.01, "binding_energy_eV": {"r²SCAN+rVV10": -0.83, "rev-vdW-DF2": -0.7, "optB88-vdW": -1.02, "spread": "0.32 eV (39%)"}, "vibrations": "estimated", "desorption": {"log10_prefactor_per_second_at_250_C": 19.1, "log10_rate_constant_per_second": {"r²SCAN+rVV10": [10.6, 12.2, "at once"], "rev-vdW-DF2": [12.1, "at once", "at once"], "optB88-vdW": [8.2, 10.3, 11.7], "spread": [3.9, null, null]}}}, "fastest_reaction_by_r²SCAN+rVV10_at_250_C": {"equation": "HfCp(NMe₂)₃ → C₁₁H₂₂HfN₃* + H*, by C–H scission", "doubts": ["Some of these results are doubtful; see the notes after them."], "sort": "scission of one of its C–H bonds", "lengths_at_its_top_Å": {"C–H, parting": 2.01}, "reaction_energy_eV": {"r²SCAN+rVV10": 0.43, "rev-vdW-DF2": 0.79, "optB88-vdW": 0.48, "spread": "0.36 eV (84%)"}, "vibrations": "estimated", "log10_prefactor_per_second_at_250_C": 11.7, "notes_on_the_results": {"doubts": ["By r²SCAN+rVV10 at 250 °C its H could return within a second, so its rate holds only if that H is carried off.", "Its product has a HfC₁₁H₂₂N₃ with no bond to the face or the layer. Whether that would stay wasn't calculated.", "The search moved inhibitors by up to 3.0 Å across the face, and the energies include that. No barrier to those moves was calculated, so the layer may block more than this shows."]}}}, "HfO₂": {"note": "These take the layer as given, though r²SCAN+rVV10 doesn't show it to stay at 250 or 350 °C.", "cell": "1.19 nm², with 120 atoms in the slab and its layer, 1×1 k-points and a cutoff of 540 eV", "not_searched": ["No attack on the inhibitor was searched, since none of the usual sorts suits it and this precursor.", "The clean face's reaction O–H* + HfCp(NMe₂)₃ → O–Hf(NMe₂)₃* + CpH wasn't searched here.", "The clean face's reaction HfCp(NMe₂)₃ → Hf(C₅H₅)(NMe₂)₂* + NMe₂* wasn't searched here."], "whole_molecule": {"held_by": "bonding of its Hf to the face's O and hydrogen bonding of its N to the face's H", "shortest_distances_Å": {"its N to the face's H": 1.6, "its Hf to the face's O": 2.29}, "height_of_its_Hf_above_the_undisturbed_layer's_highest_heavy_atom_Å": 2.1, "bader_charge_of_the_bound_molecule_e": 0.03, "binding_energy_eV": {"r²SCAN+rVV10": -1.37, "rev-vdW-DF2": -1.04, "optB88-vdW": -1.37, "HSE06-D3(BJ)": -1.4, "ωB97M-V": -1.43, "spread": "0.39 eV (28%)"}, "vibrations": "estimated", "desorption": {"log10_prefactor_per_second_at_250_C": 21.0, "log10_rate_constant_per_second": {"r²SCAN+rVV10": [5.8, 8.7, 10.7], "rev-vdW-DF2": [9.8, 12.0, "at once"], "optB88-vdW": [5.8, 8.8, 10.7], "HSE06-D3(BJ)": [5.5, 8.5, 10.5], "ωB97M-V": [5.1, 8.2, 10.2], "spread": [4.7, 3.8, null]}}}, "other_reactions": [{"equation": "HfCp(NMe₂)₃ → its products* (H–N formed)", "doubts": ["Some of these results are doubtful; see the notes after them."], "r²SCAN+rVV10": {"reaction_energy_eV": -1.77}, "notes_on_the_results": {"doubts": ["No barrier was found.", "At 250 °C its product mostly falls back.", "That nothing hinders its way from the gas is the learned potential's finding alone.", "Other bonds changed too, or an inhibitor was pushed up, and the energies include that."]}}], "notes_on_the_results": {"doubts": ["The whole precursor binds more strongly once it has entered between the inhibitors, which is listed as a reaction."]}}}, "precursor_on_a_layer_with_one_molecule_missing": {"Cu(111)": {"cell": "1.48 nm², with 164 atoms in the slab and its layer, 2×2 k-points and a cutoff of 510 eV", "not_searched": ["No attack on the inhibitor was searched, since none of the usual sorts suits it and this precursor.", "The clean face's reaction HfCp(NMe₂)₃ → Hf(NMe₂)₃* + C₅H₅* wasn't searched here."], "whole_molecule": {"held_by": "no bond or hydrogen bond, going by distances", "shortest_distances_Å": {"its H to an inhibitor's H": 2.09}, "height_of_its_Hf_above_the_undisturbed_layer's_highest_heavy_atom_Å": 2.1, "bader_charge_of_the_bound_molecule_e": -0.02, "binding_energy_eV": {"r²SCAN+rVV10": -0.99, "rev-vdW-DF2": -0.77, "optB88-vdW": -1.12, "spread": "0.35 eV (35%)"}, "vibrations": "estimated", "desorption": {"log10_prefactor_per_second_at_250_C": 19.1, "log10_rate_constant_per_second": {"r²SCAN+rVV10": [8.7, 10.7, 12.0], "rev-vdW-DF2": [11.3, 12.8, "at once"], "optB88-vdW": [7.1, 9.4, 11.0], "spread": [4.2, 3.4, null]}}}, "fastest_reaction_by_r²SCAN+rVV10_at_250_C": {"equation": "HfCp(NMe₂)₃ → C₁₁H₂₂HfN₃* + H*, by C–H scission", "doubts": ["Its way in between the inhibitors wasn't followed all the way from the gas, and may have a higher point.", "Some of these results are doubtful; see the notes after them."], "sort": "scission of one of its C–H bonds", "lengths_at_its_top_Å": {"C–H, parting": 2.09}, "reaction_energy_eV": {"r²SCAN+rVV10": 0.24, "rev-vdW-DF2": 0.64, "optB88-vdW": 0.34, "spread": "0.40 eV (167%)"}, "vibrations": "estimated", "log10_prefactor_per_second_at_250_C": 11.9, "notes_on_the_results": {"doubts": ["By r²SCAN+rVV10 at 250 °C its H could return within a second, so its rate holds only if that H is carried off.", "Its saddle wasn't followed down to the reactants and the products.", "Its product has a HfC₁₁H₂₂N₃ with no bond to the face or the layer. Whether that would stay wasn't calculated.", "The search moved inhibitors by up to 2.4 Å across the face, and the energies include that. No barrier to those moves was calculated, so the layer may block more than this shows."]}}, "other_reactions": [{"equation": "HfCp(NMe₂)₃ → Hf(C₅H₅)(NMe₂)₂* + NMe₂*", "doubts": ["Some of these results are doubtful; see the notes after them."], "r²SCAN+rVV10": {"reaction_energy_eV": 1.35}, "notes_on_the_results": {"doubts": ["At 250 °C its product mostly falls back.", "The search moved inhibitors by up to 2.5 Å across the face, and the energies include that. No barrier to those moves was calculated, so the layer may block more than this shows."]}}]}, "HfO₂": "The cell holds one molecule, so this is the clean surface."}, "comparison": {"about": "These are calculated steps on ideal slabs, and no forecast of whether or where a film grows, even where the methods agree. A rule that we built on such steps called 22 of 50 published cases of selective deposition rightly (44%), where always saying “no selectivity” gets 25. What follows comes from the same states as the rates above. The precursor's uptake is how often an empty site gains it for at least a second. Where the bound molecule stays that long, every collision is assumed to count, less any that a calculated saddle before that state turns back. Otherwise it's the collisions times the chance of its likeliest reaction that leaves its central atom there. It has a range where a product can fall back or carry that atom off, or where the whole molecule, if it ignored its neighbours, would fill most sites but leaves within a second, as the further step that uses that state up takes a second or no time. Where r²SCAN+rVV10 has a by-product leave within that second, its calculated exit is the further step, and gives no range. By our own criterion the inhibitor stays where a lone molecule takes the layer's form within 100 s at 100 Pa, and then can't return to the gas within a second. A form that loses an H to a metal, or an acidic one to a bare metallic nitride's N or a metal's adsorbed O (whose hop to the metal is assumed), stays instead unless it's over 0.2 eV uphill in free energy, with that H adsorbed or gone as H₂ at 0.1 Pa, and always where we lack the H's energy. The layer is then taken to be complete, unless heat removes one of its molecules, or takes one over the top of a scission on a metal (other than a β hydrogen's), within a second, which may only thin it, and the precursor then has no rate. Nor has it where a form that wouldn't last crosses such a top, or loses one of two fragments other than H, sooner than it returns to the gas. Otherwise, where no form stays the surface is taken to be clean, though a few molecules may still break there, and where only another form does, whose layer wasn't calculated, the precursor has no rate. A layer is full by our own cut-off on what a further molecule gains, and a missing molecule's site is as it was before the inhibitor came. Further bonds, cross-links and reactions of a molecule's leftover ligands are left out, and only a few sorts of loss were searched. A form that has given off a by-product is assumed not to return, though on a hydroxylated oxide it might, by taking a neighbouring OH's proton.", "the_inhibitor's_fate": {"Cu(111)": {"note": "These leave out its decomposition, which has no calculated rate.", "r²SCAN+rVV10": ["stays unless it decomposes", "stays unless it decomposes", "stays unless it decomposes"], "rev-vdW-DF2": ["stays but may not fill its layer", "stays but may not fill its layer", "stays but may not fill its layer"], "optB88-vdW": ["stays unless it decomposes", "stays but may not fill its layer", "stays but may not fill its layer"]}, "HfO₂": {"note": "These leave out its decomposition, which has no calculated rate.", "r²SCAN+rVV10": ["stays", "doesn't stay", "doesn't stay"], "rev-vdW-DF2": ["stays", "doesn't stay", "doesn't stay"], "optB88-vdW": ["stays", "stays", "doesn't stay"], "HSE06-D3(BJ)": ["stays", "doesn't stay", "doesn't stay"], "ωB97M-V": ["stays", "doesn't stay", "doesn't stay"]}}, "log10_of_the_precursor's_uptake_on_Cu(111)_over_that_on_HfO₂": {"without the inhibitor": {"r²SCAN+rVV10": [0.0, -0.1, -0.8], "rev-vdW-DF2": [-1.6, -2.5, -2.8], "optB88-vdW": [-0.1, -0.8, -1.6], "spread": [1.6, 2.4, 2.0]}}, "at_250_C": {"the inhibitor": "By r²SCAN+rVV10, on Cu(111) the inhibitor stays unless it decomposes, and on HfO₂ it doesn't stay. On Cu(111) the layer's form lasts only if the H that it loses is carried off. On Cu(111) H₂O removes a better-held molecule of the layer in about 10^1 s (C₅H₇N₂* + H₂O → IMe + OH*, +0.6 eV), which may only thin it, as it's crowded. What that leaves can differ from the calculated gap. On Cu(111) no rate is given for the layer's loss by heat. By optB88-vdW, on HfO₂ it stays.", "without the inhibitor": "By r²SCAN+rVV10, on Cu(111) the precursor is taken up by reacting (HfCp(NMe₂)₃ → C₁₁H₂₂HfN₃* + H*, by C–H scission), at about 10^4 s⁻¹. On Cu(111) that holds only if the H that it loses doesn't return, which is unlikely unless it reacts further, as the step is uphill in free energy even with that H gone as H₂. On HfO₂ the precursor is taken up by reacting (O–H* + HfCp(NMe₂)₃ → O–Hf(C₅H₅)(NMe₂)₂* + HNMe₂), at about 10^4 s⁻¹. Its calculated uptake is within tenfold on the two by r²SCAN+rVV10 and optB88-vdW, but at least tenfold faster on HfO₂ by rev-vdW-DF2. It's over 1 s⁻¹ on both by all 3 methods."}}}